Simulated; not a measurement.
{"material": "WTeS on WSe₂", "family": "stacked monolayers of transition-metal dichalcogenides", "design": {"first": "WSe2", "second": "WTeS"}, "what": "The band offsets of one monolayer on another. The barrier for an electron is the second sheet's conduction edge less the first's, and for a hole the first's valence edge less the second's. Where a sheet's two faces are of different elements, the one named last faces the other sheet. A polar sheet's free structure may be given either way up. No sheet's stability was tested. Structures are Cartesian, in Å.", "method": "Each free sheet is relaxed in r²SCAN+rVV10 within its structure type, after a rough relaxation in PBEsol. Its band edges against the vacuum are HSE06's, with r²SCAN's shift by spin–orbit coupling. A slightly strained common cell, relaxed in r²SCAN+rVV10, adds the dipole that joining makes. It stands for a twisted or incommensurate stack, on which the spacing and binding depend. The sheets' mixing of states and screening of each other are left out, as are excitons, and an alloy is one ordered cell. All is in VASP, without spin polarisation.", "check_against_measurements": {"summary": "Five measured barriers for electrons, all between dichalcogenides of Mo, W or Pt, were missed by 0.07 eV on average, and the difference between two that share a sheet by 0.13 eV, against 0.29 for predicting no change. Three are differences of excitons' energies that neglect their binding, so are probably too small (Baranowski 2017, Catanzaro 2023, Zhao 2024), one is converted from a valence offset (Li 2021, with Goryca 2019's gaps), and the only one from tunnelling spectra was missed by 0.26 eV (Zhang 2025). No polar sheet, no sheet of Zr, Hf or Pd, and no gap or binding energy was checked.", "properties": {"barrier for electrons": {"bar": "missed, with only five measured junctions and four independent changes, where it asks for six of each (their error in a change was 0.13 eV, against 0.29 for predicting none)", "least_change_taken_as_resolved": "0.3 eV"}}, "failed": {"barrier for holes": "an error in a change of 1.12 eV, against a bar of 0.35 and 1.07 for predicting no change, mostly through three doubtful measurements among nine"}}, "first": {"name": "WSe2", "formula": "WSe2", "structure_type": "trigonal prisms, like MoS₂", "edges_against_the_facing_vacuum_eV": {"r2SCAN": {"valence": -5.308, "conduction": -3.622}, "HSE06": {"valence": -5.493, "conduction": -3.472}, "HSE06_with_spin_orbit_shift": {"valence": -5.248, "conduction": -3.527}}, "edges_in_this_cell's_zone": ["K", "K"], "gap_eV": 1.72, "least_direct_gap_eV": 1.72, "vacuum_rise_from_far_to_facing_side_eV": -0.0, "before_relaxing": {"symbols": ["Se", "W", "Se"], "cell": [[3.3667, 0.0, 0.0], [-1.68335, 2.915648, 0.0], [0.0, 0.0, 17.362545]], "positions": [[-0.0, 1.943765, 7.0], [0.0, 0.0, 8.681272], [-0.0, 1.943765, 10.362545]]}, "relaxed": {"symbols": ["Se", "W", "Se"], "cell": [[3.304491, 0.0, 0.0], [-1.652245, 2.861773, 0.0], [0.0, 0.0, 17.333978]], "positions": [[-0.0, 1.907849, 7.0], [-0.0, 0.0, 8.666989], [-0.0, 1.907849, 10.333978]]}}, "second": {"name": "WTeS", "formula": "WTeS", "structure_type": "trigonal prisms, like MoS₂", "edges_against_the_facing_vacuum_eV": {"r2SCAN": {"valence": -5.868, "conduction": -4.512}, "HSE06": {"valence": -6.12, "conduction": -4.383}, "HSE06_with_spin_orbit_shift": {"valence": -6.078, "conduction": -4.428}}, "edges_in_this_cell's_zone": ["0.06 Å⁻¹ from Γ", "K"], "gap_eV": 1.649, "least_direct_gap_eV": 1.746, "vacuum_rise_from_far_to_facing_side_eV": 1.481, "before_relaxing": {"symbols": ["S", "W", "Te"], "cell": [[3.1702, 0.0, 0.0], [-1.5851, 2.745474, 0.0], [0.0, 0.0, 17.635568]], "positions": [[0.0, 1.830316, 7.0], [0.0, 0.0, 8.583144], [0.0, 1.830316, 10.635568]]}, "relaxed": {"symbols": ["S", "W", "Te"], "cell": [[3.349885, 0.0, 0.0], [-1.674943, 2.901086, 0.0], [0.0, 0.0, 17.371237]], "positions": [[-0.0, 1.934057, 7.0], [-0.0, 0.0, 8.476005], [-0.0, 1.934057, 10.371237]]}}, "alignment": "type II, with electrons in WTeS and holes in WSe₂, 0.88 eV apart", "barriers_from_first_into_second_eV": {"electron": -0.839, "hole": 0.768}, "stack": {"principal_strains": [[0.0069, 0.0069], [-0.0068, -0.0068]], "spacing_A": 3.446, "rigid_binding_meV_per_A2": 17.73, "rise_of_second_sheet_by_the_dipole_eV": 0.062, "before_relaxing": {"symbols": ["Se", "W", "Se", "Se", "W", "Se", "Se", "W", "Se", "Se", "W", "Se", "Se", "W", "Se", "Se", "W", "Se", "Se", "W", "Se", "S", "W", "Te", "S", "W", "Te", "S", "W", "Te", "S", "W", "Te", "S", "W", "Te", "S", "W", "Te", "S", "W", "Te"], "cell": [[8.803116, 0.0, 0.0], [4.401559, 7.623724, 0.0], [0.0, 0.0, 24.044215]], "positions": [[8.803117, 5.082482, 7.0], [7.545529, 6.53462, 8.666989], [8.803117, 5.082482, 10.333978], [3.143971, 3.993379, 7.0], [10.689499, 5.445517, 8.666989], [3.143971, 3.993379, 10.333978], [6.287941, 2.904276, 7.0], [5.030353, 4.356414, 8.666989], [6.287941, 2.904276, 10.333978], [9.431911, 1.815172, 7.0], [8.174323, 3.26731, 8.666989], [9.431911, 1.815172, 10.333978], [3.772765, 0.726069, 7.0], [2.515176, 2.178207, 8.666989], [3.772765, 0.726069, 10.333978], [11.318294, 7.260689, 7.0], [5.659146, 1.089103, 8.666989], [11.318294, 7.260689, 10.333978], [5.659147, 6.171586, 7.0], [0.0, 0.0, 8.666989], [5.659147, 6.171586, 10.333978], [9.113117, 5.252483, 13.672978], [10.370705, 6.70462, 15.148983], [9.113117, 5.252483, 17.044215], [8.484322, 1.985173, 13.672978], [9.741911, 3.43731, 15.148983], [8.484322, 1.985173, 17.044215], [5.969147, 4.16338, 13.672978], [7.226735, 5.615517, 15.148983], [5.969147, 4.16338, 17.044215], [5.340352, 0.896069, 13.672978], [6.59794, 2.348207, 15.148983], [5.340352, 0.896069, 17.044215], [2.825176, 3.074276, 13.672978], [4.082765, 4.526414, 15.148983], [2.825176, 3.074276, 17.044215], [6.597941, 7.43069, 13.672978], [3.45397, 1.259103, 15.148983], [6.597941, 7.43069, 17.044215], [12.257087, 6.341586, 13.672978], [0.31, 0.17, 15.148983], [12.257087, 6.341586, 17.044215]]}, "relaxed": {"symbols": ["Se", "W", "Se", "Se", "W", "Se", "Se", "W", "Se", "Se", "W", "Se", "Se", "W", "Se", "Se", "W", "Se", "Se", "W", "Se", "S", "W", "Te", "S", "W", "Te", "S", "W", "Te", "S", "W", "Te", "S", "W", "Te", "S", "W", "Te", "S", "W", "Te"], "cell": [[8.803116, 0.0, 0.0], [4.401559, 7.623724, 0.0], [0.0, 0.0, 24.153818]], "positions": [[8.80307, 5.082463, 7.0], [7.544369, 6.534841, 8.659167], [8.80083, 5.081176, 10.312365], [3.143851, 3.993711, 7.000299], [10.689358, 5.446525, 8.658649], [3.14512, 3.996511, 10.317477], [6.288248, 2.904338, 7.000462], [5.030838, 4.356398, 8.659421], [6.288474, 2.901103, 10.320287], [9.432012, 1.815116, 7.000346], [8.17457, 3.266184, 8.658432], [9.436012, 1.815292, 10.317398], [3.77249, 0.725835, 7.000548], [2.516081, 2.178436, 8.65895], [3.77251, 0.726656, 10.321375], [11.318306, 7.260623, 7.000535], [5.65878, 1.089232, 8.658866], [11.315448, 7.263016, 10.320039], [5.659081, 6.171552, 7.000656], [-3.4e-05, -0.00036, 8.660385], [5.658476, 6.169822, 10.32128], [9.115398, 5.253952, 13.771794], [10.37149, 6.705184, 15.248572], [9.112966, 5.252306, 17.153818], [8.479767, 1.9865, 13.765317], [9.742005, 3.436298, 15.248579], [8.484589, 1.985227, 17.153549], [5.968979, 4.164541, 13.762383], [7.226116, 5.616258, 15.247809], [5.96899, 4.163704, 17.153242], [5.341657, 0.896882, 13.760539], [6.597287, 2.349168, 15.248934], [5.340576, 0.895965, 17.153156], [2.824789, 3.069984, 13.765179], [4.082318, 4.526031, 15.247466], [2.825016, 3.074648, 17.153367], [6.599195, 7.432426, 13.761476], [3.454422, 1.258475, 15.248723], [6.597924, 7.430455, 17.153175], [12.258346, 6.339451, 13.762998], [0.310057, 0.169689, 15.247564], [12.256849, 6.341347, 17.153175]]}}, "run_times": ["r²SCAN+rVV10 relaxation of a free sheet in VASP, on 10×10 k-points, 2 runs (3 atoms): 247 to 314 s each on 16 vCPUs (Intel Xeon).", "r²SCAN and HSE06 bands of a free sheet in VASP, on 18×18 k-points, 2 runs (3 atoms): 209 to 421 s each on 16 vCPUs (AMD EPYC, Intel Xeon).", "r²SCAN bands of a free sheet with spin–orbit coupling in VASP, on 36×36 k-points, 2 runs (3 atoms): 406 to 575 s each on 16 vCPUs (AMD EPYC, Intel Xeon).", "r²SCAN+rVV10 search for the stack's spacing in VASP, on 3×3 k-points (42 atoms): 1,145 s on 16 vCPUs (AMD EPYC).", "r²SCAN+rVV10 relaxation of the stack in VASP, on 3×3 k-points (42 atoms): 1,596 s on 16 vCPUs (AMD EPYC).", "r²SCAN+rVV10 energy and dipole of the stack in VASP, on 3×3 k-points (42 atoms): 447 s on 16 vCPUs (AMD EPYC).", "r²SCAN+rVV10 energy and dipole of the stack's lower sheet in VASP, on 3×3 k-points (21 atoms): 315 s on 16 vCPUs (AMD EPYC).", "r²SCAN+rVV10 energy and dipole of the stack's upper sheet in VASP, on 3×3 k-points (21 atoms): 259 s on 16 vCPUs (AMD EPYC)."]}